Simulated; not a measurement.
{"title": "Selective deposition: a molecule's loss from a full layer of tBuCOOH [pivalic acid] on bare Mo(110), by heat", "notation": "A star marks what is bound to the surface. Where an atom or a bond is called the face's, it may be the layer's.", "scope": "Only a few sorts of loss were searched, and “the by-product” is whatever leaves the layer. The molecule's going back as it came isn't among them. What a scission leaves on the metal wasn't followed further. No other isomer of what leaves was searched.", "series": [{"series": "Selective deposition: a molecule's loss from a layer of tBuCOOH [pivalic acid] on each surface, by heat", "what_changes": "the surface"}, {"series": "Selective deposition: a molecule's loss from a layer of each inhibitor on bare Mo(110), by heat", "what_changes": "the inhibitor"}], "method": {"slab": "The slab was cut from the bulk crystal, with 4 atomic layers. The lowest 2 are held at the bulk's places. Its pattern was then repeated in a wider cell. It carries a layer of C₅H₉O and O from tBuCOOH, held by C–Mo and O–Mo bonds (tBuCOOH → C₅H₉O* + O* + ½ H₂), with 4 in the cell, or 2.6 per nm². Learned potentials proposed that packing, and it's full by our own criterion. For each sort of loss up to three molecules were tried, from the half that the potential finds better held (or the nearest pairs, for a disulfide), and the easiest is given. A weaker one may go sooner, and the last ones later. For this record DFT relaxed all but the 44 held atoms of the slab's 152 (Mo₈₈C₂₀H₃₆O₈), in a periodic cell of 12.96 by 13.34 Å at 117° (1.54 nm²) that is 27.5 Å high.", "dft": "Plane-wave PAW DFT, with a cutoff of 540 eV (around which the plane waves fade out), a 2×2 mesh of k-points shifted from Γ by 0.5 and 0.5 of a step, Gaussian smearing of 0.2 eV and a dipole correction. Structures were converged on r²SCAN+rVV10's own forces, to 0.03 eV/Å unless a doubt says otherwise, by our optimiser, in which a learned potential only chooses the next point. Each energy is then a single point with a search for lower electronic states, magnetic ones included. The values in optB88-vdW, rev-vdW-DF2 and RPBE are such single points on r²SCAN+rVV10's structures, and not those methods' own minima or saddles. RPBE has no dispersion term, so can put a state that dispersion binds, as it does a large adsorbed molecule, far too high.", "search_for_reactions": "The sorts of reaction were chosen by rule, from the molecule's groups and the face's sites. Each was searched with the potential PET-MAD (PET-MAD-S 1.6, learned from r²SCAN without spin), with D3(BJ) added, from many conformers at a few sites of each kind, by climbing from half-made bonds and by driving them. DFT followed the likeliest paths of the likeliest sorts, going by their tops and by how firmly their products are held. A product is its own path's, and a lower one may lie at another site. A saddle has a negative curvature in DFT, and was followed down on both sides. No barrier was searched for between the layer and a path's own start. A lower path, or another reaction altogether, may exist.", "warnings": "The optimiser's points go through the program's interface for dynamics, which can warn of a trajectory's energy whenever the search jumps to an unrelated structure. A real change of electronic state at a given structure shows against its single point, and is then listed as a doubt.", "states": "All of these are r²SCAN+rVV10's, unless a key names another method. An atom's number is its place in the cell, and a bonded neighbour is any atom within about 1.3 times the sum of the covalent radii, which at a saddle can be a mere contact. Energies count from the surface before the step, with any arriving gas far away. An imaginary wavenumber is from DFT's curvature along a direction that the optimiser's model gave, so its size is a lower limit. The dipole is the whole cell's, and is positive where its positive end is on top. Lists of vibrations hold the other atoms still, and so can give a smaller imaginary one. Positions are those of the molecule and the atoms that hold it, with the vacuum along +z."}, "known_errors": ["This method's transition states missed our check against measurements: r²SCAN+rVV10 put 18 of 19, mostly of small molecules on silicon and metals, lower against the gas than experiments do, and was off by 0.38 eV on average (76% of their mean size, or 3.7 decades in a rate at 250 °C), and rev-vdW-DF2 by 0.30 eV (59%). A second check judged r²SCAN+rVV10's mean errors by pass marks that we fixed beforehand. Its measurements are mostly of small molecules, and its desorptions mostly of weakly bound ones, near 200 K. The 55 free-energy barriers to desorption from metals were 22% off, mostly too high, which passes, but is no better than guessing one value for all (rev-vdW-DF2 was 30% off, mostly too low, and misses). Without Au and Ag r²SCAN+rVV10's error is 32%, which would miss. The 31 on bare oxides and graphite were 18% off, which passes (rev-vdW-DF2 was 29% off, and misses). The 20 prefactors of desorption were 1.5 decades off, mostly too high, which only just passes, but is no better than guessing one value for all. The 16 free-energy barriers to a first reaction on metals were 26% off, mostly too low, which misses (rev-vdW-DF2 was 26% off, mostly too low, and misses). The 14 free-energy barriers to a layer's decomposition on metals were 51% off, mostly too high, which misses, and is no better than guessing one value for all (rev-vdW-DF2 was 50% off, and misses). The worst was four times too high, in a perfect layer that left its fragments no free site, and 3 more layers gave no value. The 10 chances that a precursor reacts at a collision were 4.2 decades off, too high in 8, which misses, and is no better than guessing one value for all (rev-vdW-DF2 was 4.0 decades off, too high in 8, and misses). About half of those references are our estimates from the dose that saturates a face, whereas the calculation is for its best site. The 12 chances that H₂ or CH₄ reacts at a collision with a metal were 1.6 decades off, too high in 12, which passes (rev-vdW-DF2 was 1.0 decades off, too high in 10, and passes). The 43 full layers' densities were 27% off, which misses. On metals the outcome was right for 42 of 43 molecules that react on heating, and 18 of 27 that leave whole, which misses. Another 5 of its slowest cases hadn't ended. No rate was checked for a precursor of Mo, Ru or Hf, on a native oxide, or for any precursor on a layer.", "Outside the rates, energies are electronic ones, extrapolated to no smearing, with no zero-point, thermal or entropy terms and no spin–orbit coupling. They hold for this slab and coverage, and the slab's size wasn't varied for this case.", "The layer is one small, perfect patch, and its neighbours' rearranging adds noise to every energy. A molecule beside a gap, a step or an earlier loss may go much sooner. One that has made further bonds to the face or to its neighbours, which this layer leaves out, may go much later.", "These are calculated steps on ideal slabs, and no forecast of whether or where a film grows, even where the methods agree. A rule that we built on such steps called 22 of 50 published cases of selective deposition rightly (44%), where always saying “no selectivity” gets 25."], "doubts": ["An acid's layer on a metal may also decompose by C–O or C–H scission, which wasn't searched, and so may go far sooner than this.", "Some of these results are doubtful; see the notes after them."], "reactions": [{"sort": "C–C scission", "equation": "C₅H₉O* → C₄H₉* + CO*", "reacting_bonds": {"where_the_path's_search_began": "with the C brought to a Mo atom bonded to one C and ten Mo, for the first molecule that was tried", "bonds_to_break": ["C109–C106"], "pairs_that_the_search_drew_together": ["C106–Mo77"]}, "outcome": "One saddle was found on the path.", "values": [{"quantity": "energy of the highest saddle, from the surface before it", "eV": {"r²SCAN+rVV10": 1.79, "optB88-vdW": 1.77, "rev-vdW-DF2": 1.73, "RPBE": 1.85}, "agreement": "The slab's 3 methods with dispersion agree on the sign, and span 0.06 eV, or 3% of r²SCAN+rVV10's value. RPBE, without dispersion, has the same sign as r²SCAN+rVV10."}, {"quantity": "reaction energy with all the products on the surface, from the surface before it", "eV": {"r²SCAN+rVV10": 1.73, "optB88-vdW": 1.71, "rev-vdW-DF2": 1.69, "RPBE": 1.82}, "agreement": "The slab's 3 methods with dispersion agree on the sign, and span 0.04 eV, or 2% of r²SCAN+rVV10's value. RPBE, without dispersion, has the same sign as r²SCAN+rVV10."}], "states": [{"state": "the path's start", "is": "a minimum", "energy_eV": 0.0, "lengths_Å": {"C109–C106": 1.53, "C106–Mo77": 3.27}}, {"state": "the saddle", "is": "a saddle", "energy_eV": 1.79, "lengths_Å": {"C109–C106": 2.36, "C106–Mo77": 2.65}, "imaginary_wavenumber_per_cm": 149, "bonded_neighbours_Å": {"Mo77": "H113 1.91, C109 2.40, C105 2.54, C106 2.65, 10 Mo at 2.69 to 3.34", "C106": "C105 1.47, C107 1.51, C108 1.51, Mo77 2.65", "C109": "O110 1.32, Mo78 2.00, Mo82 2.19, Mo77 2.40, Mo83 2.56"}, "bader_charges_e": {"Mo77": 0.41, "C106": -0.07, "C109": -0.05}, "work_function_eV": 3.67, "dipole_e_Å": 0.99, "other_bonds_since_the_reactants": "Mo77–C105, Mo77–H113 and Mo83–C109 formed, and Mo78–O110 parted"}, {"state": "the path's end", "is": "a minimum", "energy_eV": 1.73, "lengths_Å": {"C109–C106": 2.7, "C106–Mo77": 2.39}, "bonded_neighbours_Å": {"Mo77": "H113 1.90, C106 2.39, C109 2.51, C105 2.51, 10 Mo at 2.74 to 3.45", "C106": "C105 1.46, C108 1.51, C107 1.51, Mo77 2.39", "C109": "O110 1.30, Mo78 1.97, Mo82 2.20, Mo83 2.40, Mo77 2.51"}, "bader_charges_e": {"Mo77": 0.51, "C106": -0.14, "C109": -0.05}, "work_function_eV": 3.77, "dipole_e_Å": 0.91, "other_bonds_since_the_reactants": "Mo77–C105, Mo77–H113 and Mo83–C109 formed, and Mo78–O110 parted"}], "vibrations_at_its_top": {"method": "r²SCAN+rVV10, harmonic, with imaginary wavenumbers written as negative", "moving_atoms": "C3H4MoO", "zero_point_energy_less_the_reactants_eV": -0.13, "wavenumbers_per_cm": [3105, 3008, 2967, 1798, 1574, 1439, 1268, 1235, 1197, 1101, 1094, 1080, 1022, 828, 594, 534, 448, 389, 339, 324, 281, 276, 219, 174, 169, 125, -77]}, "positions_Å": {"the saddle": "Mo77 -1.12 10.24 12.93; Mo78 -1.49 7.48 12.51; Mo82 -3.79 9.77 12.62; Mo83 -4.24 7.06 12.69; C105 -0.37 10.82 15.29; C106 -1.20 9.62 15.51; C107 -2.43 9.88 16.34; C108 -0.44 8.39 15.93; C109 -2.51 8.53 13.88; O110 -3.72 8.47 14.40", "the path's end": "Mo77 -1.12 10.22 13.10; Mo78 -1.49 7.49 12.52; Mo82 -3.78 9.78 12.61; Mo83 -4.25 7.06 12.67; C105 -0.24 11.06 15.29; C106 -1.03 9.84 15.46; C107 -2.30 10.03 16.25; C108 -0.25 8.63 15.91; C109 -2.63 8.37 13.85; O110 -3.80 8.44 14.42"}}], "rates": {"about": "Rates are by transition-state theory, from each named method's energies on r²SCAN+rVV10's structures, with a value for each temperature. The spread is the range of the methods' logarithms. rev-vdW-DF2 and optB88-vdW are close kin, so their agreement shows little. Gases are ideal, with their translation, rigid rotation, symmetry number and spin. Calculated vibrations are r²SCAN+rVV10's harmonic ones, of the whole molecule and of the surface's light atoms that it engages. A small imaginary one counts as real, and any under 50 cm⁻¹ is raised to that. Estimated vibrations come from a rule of ours, which turns a gas's rigid motions into soft vibrations and is fitted to calculated ones, so their prefactors are only typical ones. On 919 calculated states, most of them outside that fit, it misses the free energy's thermal part by 12% on average (about 13-fold in a rate at 280 °C), and by far more with bulky ligands, so it's shifted to match a like calculated state where there is one. “At once” marks a constant over kT/h, about 10¹³ s⁻¹, where this theory fails and no spread is given. A reaction's rate is how fast an unreacted site is converted for good, if that were its only reaction. A product can fall back until its by-product leaves, or until a further step uses it up, which is assumed to take a second. Only the time that a site spends unreacted is counted, so a rate can exceed that step's. Tunnelling, other conformers and a weakly bound molecule's free gliding are left out, so the spread isn't the whole error. These are single steps on an ideal face, and not rates of growth.", "celsius": [150, 250, 350, 450], "reactions": [{"equation": "C₅H₉O* → C₄H₉* + CO*", "note": "By r²SCAN+rVV10 at 150 °C its product mostly falls back, so its rate rests on the assumed further step, and would be higher if that is quicker, as when its parts move apart on the metal or one of them desorbs.", "vibrations": "calculated and estimated", "over_its_transition_state": {"log10_prefactor_per_second_at_250_C": 13.3, "arrhenius_activation_energy_eV_at_250_C": {"r²SCAN+rVV10": 1.69, "rev-vdW-DF2": 1.63, "optB88-vdW": 1.67}, "log10_rate_constant_per_second": {"r²SCAN+rVV10": [-6.8, -3.0, -0.4, 1.5], "rev-vdW-DF2": [-6.1, -2.4, 0.1, 1.9], "optB88-vdW": [-6.6, -2.8, -0.2, 1.7], "spread": [0.7, 0.6, 0.5, 0.4]}}, "log10_reverse_rate_constant_per_second": {"r²SCAN+rVV10": [11.6, 11.9, 12.2, 12.4], "rev-vdW-DF2": [11.8, 12.1, 12.3, 12.5], "optB88-vdW": [11.5, 11.9, 12.1, 12.3], "spread": [0.3, 0.2, 0.2, 0.2]}, "log10_rate_of_first_reaching_its_product_per_site_per_second": {"r²SCAN+rVV10": [-6.8, -3.0, -0.4, 1.5], "rev-vdW-DF2": [-6.1, -2.4, 0.1, 1.9], "optB88-vdW": [-6.6, -2.8, -0.2, 1.7], "spread": [0.7, 0.6, 0.5, 0.4]}, "log10_rate_per_site_per_second": {"r²SCAN+rVV10": [-18.4, -14.9, -12.5, -10.8], "rev-vdW-DF2": [-17.9, -14.5, -12.2, -10.6], "optB88-vdW": [-18.1, -14.7, -12.3, -10.7], "spread": [0.5, 0.4, 0.3, 0.2]}}]}, "notes_on_the_results": {"doubts": ["In C₅H₉O* → C₄H₉* + CO* nothing was followed to the gas. Its products lie where the path ended, which may be far above their lowest places. So the molecule may decompose nearly as fast as it crosses that top."]}, "run_times": ["r²SCAN+rVV10 relaxation, with the learned potential PET-MAD choosing the steps, 2 runs (152 atoms): 174 to 371 s each on 16 vCPUs (AMD EPYC).", "r²SCAN+rVV10 single point, with a search for lower electronic states, 5 runs (152 atoms): 1,224 to 1,524 s each on 16 vCPUs (AMD EPYC, Intel Xeon).", "search for the step's paths with the learned potential PET-MAD and D3(BJ) (152 atoms): 3,281 s on 32 vCPUs (AMD EPYC).", "r²SCAN+rVV10 search for saddles and their ends in the DFT code, with the learned potential PET-MAD choosing the steps (152 atoms): 7,538 s on 16 vCPUs (Intel Xeon).", "rev-vdW-DF2 single point, with a search for lower electronic states (152 atoms): 718 s on 16 vCPUs (AMD EPYC).", "optB88-vdW single point, with a search for lower electronic states (152 atoms): 655 s on 16 vCPUs (AMD EPYC).", "RPBE single point, with a search for lower electronic states (152 atoms): 836 s on 16 vCPUs (Intel Xeon).", "rev-vdW-DF2 single points on 2 structures in the DFT code, with a search for lower electronic states (152 atoms): 1,142 s on 16 vCPUs (AMD EPYC).", "optB88-vdW single points on 2 structures in the DFT code, with a search for lower electronic states (152 atoms): 1,316 s on 16 vCPUs (AMD EPYC).", "RPBE single points on 2 structures in the DFT code, with a search for lower electronic states (152 atoms): 1,258 s on 16 vCPUs (AMD EPYC).", "r²SCAN+rVV10 force constants by finite differences in the DFT code, 4 runs (152 atoms): 411 to 3,728 s each on 16 vCPUs (AMD EPYC, Intel Xeon)."]}